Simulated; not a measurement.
{"formula": "NaBa3BiO6", "space_group": "R-3c", "property": "refractive index and optical absorption", "method": {"name": "r²SCAN by independent particles, moved to HSE06's gap, without excitons, local fields, phonons or spin–orbit coupling", "program": "dft", "known_error": "In our tests on 54 crystals with direct gaps over 1.2 eV, it missed the refractive index measured below the gap by 3% on average, while Abbe numbers were about a quarter too high, and absorption near the edge was often only half the measured."}, "notes": ["If p, d or f levels of Bi form a band edge, spin–orbit coupling mixes them, which can brighten a weak or forbidden transition, though not one that parity forbids.", "The onsets share the error of HSE06's gap. In our tests on 150 semiconductors to which it gave 1 to 4 eV, HSE06 missed the measured gap by 0.3 eV on average, and was up to about 1 eV too narrow in ionic ones.", "The remaining notes are on the crystal's structure and ground state.", "The gap in r²SCAN is typically 20 to 30% too narrow, by our tests."], "structure": {"cell": {"a": 10.432, "c": 12.121}, "sites": [["Na", "6a", 0, 0, 0.25], ["Ba", "18e", 0.3504, 0, 0.25], ["Bi", "6b", 0, 0, 0], ["O", "36f", 0.0214, 0.1753, 0.3972]], "relaxed_in": "r²SCAN", "starting_structure": "a calculated one from the Materials Project"}, "values": {"refractive_index_at_long_wavelengths": 1.96, "electronic_permittivity": 3.84, "refractive_index_at_589_nm": 2.01, "birefringence_at_long_wavelengths": 0.002, "birefringence_at_589_nm": 0.0, "abbe_number": 24, "onset_of_direct_absorption_at_1_per_μm_eV": 3.84, "onset_above_band_gap_eV": 0.32, "onset_of_direct_absorption_at_10_per_μm_eV": 4.16, "direct_absorption_at_589_nm_per_μm": 0, "efficiency_of_an_ideal_solar_cell_0.5_μm_thick_by_direct_absorption_percent": 0.2}, "ground_state": {"method": "r²SCAN", "program": "dft", "energy_above_hull_meV_per_atom": 0, "magnetic_order": "none"}, "notes_on_the_results": {"notes": ["Every transition is moved up by 0.98 eV, which makes the least direct gap 3.69 eV, as in HSE06. The band gap in HSE06 is 3.52 eV, and without phonons nothing is absorbed between the two.", "The transition across r²SCAN's least direct gap, at Γ, is forbidden or nearly so: its Kane energy 2|p|²/m is under 0.01 eV. The first transition at that point whose mean Kane energy is 1 eV or more lies 0.17 eV higher.", "The polarisations' onsets lie close together: their spread, from where one reaches 1 per μm to where all do, is 0.06 eV.", "Up to 11 eV, the mean ε₂, smoothed, has peaks of 2.8 at 4.5 eV, 8.7 at 7.3 eV and 5.1 at 8.0 eV."]}, "run_times": {"this_property": ["HSE06 single point (22 atoms, 32 k-points): 29 s on 16 vCPUs (AMD EPYC).", "r²SCAN single point with independent-particle optics, 2 runs (22 atoms, 54 k-points): 22 s (1 k-point for the optics, 68 empty bands) and 24 min (107 empty bands) on 4 vCPUs (AMD EPYC).", "Together these used 1.7 vCPU-hours."]}}